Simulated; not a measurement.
{"property": "charge levels of a point defect", "host": "silicon", "formula": "Si", "space_group": "Fd-3m", "defect": "an interstitial N", "symbol": "N_i", "method": "The defects' values and the gaps are calculated by DFT, and not measured. The main ones are the hybrid HSE06's, with r²SCAN's beside them where those were obtained. The program is the DFT code, a plane-wave PAW code, at 420 eV, with one mean-value k-point in each supercell. In every functional the cell is held at r²SCAN's lattice, and the host's sites and the distances between them are r²SCAN's. At each charge r²SCAN relaxed many starts in the small cell (sites, bonds made or broken, spins and random moves), and the best of those in the main cell. HSE06 then relaxed the best few at the charges that might be stable, with further starts where a carrier might settle on one atom. In the main cell the lowest states' energies add r²SCAN's change from that k-point to a 2×2×2 mesh. Charged cells have Kumagai and Oba's correction (Phys. Rev. B 89, 195205), by our own code, with the static permittivity. Band edges are the perfect crystal's in the same functional, a hybrid's from a coarse mesh plus r²SCAN's change to a fine one, and they aren't shifted to the measured gap. As a check of the size, r²SCAN's lowest structures were relaxed again in the large cell. There is no spin–orbit coupling, dispersion term or vibrational energy. Each run's spin is collinear and fixed. Open shells with no net spin were tried only on dangling bonds in a covalent crystal, or where some moments had turned over by themselves. Holes on separate anions were mostly tried only with parallel spins, so their net spin is undecided.", "known_error": "Against 60 measured levels of pairs, most of them in Si and none a deep one in an oxide, this method's HSE06 missed by 0.09 eV on average and by at most 0.42, so close levels or spins may be in the wrong order, and 14 of the 60 came out metastable or at or beyond a band's edge. Against 18 measured binding energies HSE06 missed by 0.21 eV on average and by at most 0.74, nearly always binding too strongly. Other functionals' values weren't checked against measurements. Levels in wide-gap oxides and nitrides are probably less sure, since they move with the share of exact exchange. The large cell moved about 95% of r²SCAN's levels and bindings by 0.09 eV or less, though it tends to move a layered host's further. Searching 61 defects again, with three times the random moves, found a lower state in HSE06 for 5 of them, by 0.2 to 0.5 eV, and at 7 of 183 stable charges.", "definitions": "Each charge has the lowest sites, shape and spin that were found for it, so a level may join states on unlike sites. Levels are thermodynamic. Stable charges, structures and unlabelled values are HSE06's. A level at or just beyond an edge is of a localised state, and may lie inside the real gap, above all where HSE06's is too narrow. Another functional's values are for the same charges, from its own valence band, and may lie outside its own gap. They're left out where no such state was obtained in it, or its lowest isn't counted. A state isn't counted if a carrier has over 30% of its weight spread on the far half of the atoms, so shallow, hydrogen-like levels are missing, and such a donor or acceptor shows as charged across the gap. Nor is one in which the host breaks down at an extreme charge, by joining its anions with more holes than the parts bring or by further atoms leaving their sites, though most that have a milder charge's shape do count, as do most pairs with v_O at +2. Such states weren't searched in full. A state's energy is its cell's less the perfect cell's, with its electrons exchanged at the valence band's top and no reservoir for its atoms. Its nearest atoms are in Å from its middle. An atom's moment is the spin in its share of the cell, which can be a neighbour's dangling bond's. A small v is a vacancy.", "notes_with_values_in_HSE06_unless_they_name_another_method": [], "band_gap_eV": {"HSE06": 1.14, "r2SCAN": 0.77}, "stable_charges_in_HSE06": [1, 0, -1], "charge_transition_levels": [{"transition": "(+1/0)", "above_valence_band_eV": {"HSE06": 0.5, "r2SCAN": 0.23, "r2SCAN_in_the_large_cell": 0.24}, "below_conduction_band_in_HSE06_eV": 0.65}, {"transition": "(0/-1)", "above_valence_band_eV": {"HSE06": 0.86, "r2SCAN": 0.58, "r2SCAN_in_the_large_cell": 0.57}, "below_conduction_band_in_HSE06_eV": 0.28}], "states": [{"method": "HSE06, with r²SCAN's change to the finer mesh in its energy", "charge": 1, "stable_for_fermi_levels_eV": [0.0, 0.5], "net_spin_μB": 0, "structure": "One N lies between the sites, with 3 Si at 1.69 to 1.78 Å.", "energy_eV": {"HSE06": -382.856}, "of_which_Kumagai_Oba_correction_eV": 0.123, "nearest_atoms": ["N 0.00 0.00 0.00", "Si -0.01 0.00 1.69", "Si 1.20 -1.20 -0.56", "Si -1.20 1.20 -0.56", "Si -0.05 -2.77 -1.76", "Si 2.77 0.04 -1.76", "Si -2.77 -0.04 -1.76", "Si 0.04 2.77 -1.76"]}, {"method": "HSE06, with r²SCAN's change to the finer mesh in its energy", "charge": 0, "stable_for_fermi_levels_eV": [0.5, 0.86], "net_spin_μB": 1, "structure": "One N lies between the sites, with 3 Si at 1.72 to 1.77 Å. Its largest moments, in μB, are 0.43 on Si.", "energy_eV": {"HSE06": -382.36}, "of_which_Kumagai_Oba_correction_eV": 0, "nearest_atoms": ["N 0.00 0.00 0.00", "Si -0.23 0.24 1.69", "Si 1.19 -1.19 -0.53", "Si -1.18 1.19 -0.59", "Si -0.03 -2.75 -1.76", "Si 2.75 0.04 -1.76", "Si -2.76 -0.04 -1.78", "Si 0.05 2.77 -1.78"], "next_state_found": {"method": "HSE06", "higher_by_eV": {"HSE06": 0.49}, "net_spin_μB": 1, "structure": "One N lies between the sites, with 2 Si at 1.65 to 1.66 Å. Of the host's other atoms, these have drawn apart: Si–Si from 2.36 to 3.21 Å. Its largest moments, in μB, are 0.52 on N."}}, {"method": "HSE06, with r²SCAN's change to the finer mesh in its energy", "charge": -1, "stable_for_fermi_levels_eV": [0.86, 1.14], "net_spin_μB": 0, "structure": "One N lies between the sites, with 2 Si at 1.64 Å. Of the host's other atoms, these have drawn apart: Si–Si from 2.36 to 3.08 Å.", "energy_eV": {"HSE06": -381.496}, "of_which_Kumagai_Oba_correction_eV": 0.087, "nearest_atoms": ["N 0.00 0.00 0.00", "Si 1.32 -0.83 -0.51", "Si -0.47 0.93 1.27", "Si -0.12 -2.14 -1.76", "Si -1.70 2.24 -0.18", "Si -1.65 -0.58 2.59", "Si 2.63 0.68 -1.70"], "next_state_found": {"method": "HSE06, with r²SCAN's change to the finer mesh in its energy", "higher_by_eV": {"HSE06": 0.16}, "net_spin_μB": 0, "structure": "One N lies between the sites, with 3 Si at 1.71 to 1.88 Å."}}], "search": {"charges_tried": [-3, -2, -1, 0, 1, 2, 3], "r2SCAN_relaxations_in_the_small_cell": 358, "r2SCAN_relaxations_in_the_main_cell": 20, "HSE06_relaxations": 8}, "host_crystal": {"lattice": "relaxed in r²SCAN", "primitive_cell_Å": ["0.0000 2.7221 -2.7221", "-2.7221 -2.7221 0.0000", "0.0000 2.7221 2.7221"], "atoms_Å": ["Si -2.0415 0.6805 -2.0416", "Si -0.6805 2.0416 2.0416"], "static_permittivity_in_r2SCAN_xx_yy_zz": [11.7, 11.7, 11.7], "supercells": {"small": {"atoms": 64, "nearest_image_Å": 10.9}, "main": {"atoms": 216, "nearest_image_Å": 16.3, "matrix": [[-3, -6, -3], [-3, 0, 3], [-3, 0, -3]], "k_point": [0.23, -0.23, -0.25]}, "large": {"atoms": 512, "nearest_image_Å": 21.8}}}, "run_times": ["search of many r²SCAN relaxations, four at a time, in the small cell, 7 runs (65 atoms): 537 to 922 s each on 16 vCPUs (AMD EPYC).", "r²SCAN relaxation, in the main cell, 21 runs: 70 to 375 s each on 8 vCPUs (AMD EPYC).", "HSE06 band edges, in the primitive cell (2 atoms): 7 s on 32 vCPUs (AMD EPYC).", "r²SCAN band edges, in the primitive cell, 2 runs (2 atoms): 6 to 14 s each on 32 vCPUs (AMD EPYC).", "HSE06 relaxation, in the main cell, 9 runs: 7 to 22 s each on one H100.", "r²SCAN single point, in the main cell on 2×2×2 k-points, 11 runs: 87 to 404 s each on 16 vCPUs (AMD EPYC).", "r²SCAN single point, in the main cell, 5 runs: 62 to 133 s each on 8 vCPUs (AMD EPYC).", "r²SCAN relaxation, in the large cell: 113 s on 32 vCPUs (AMD EPYC).", "r²SCAN relaxation, in the large cell, 3 runs: 10 to 17 s each on one H100."]}